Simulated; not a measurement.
{"formula": "LiReCl6", "space_group": "C2/m", "property": "magnetic ground state among collinear orders", "method": {"name": "r²SCAN+rVV10", "program": "dft", "known_error": "On insulators without a U in our tests, it told rightly whether a magnet has a net moment or is an antiferromagnet in 124 of 135, missed measured ordered moments by 0.4 μB on average, and gave an order to 9 of 22 that really have none. Its competing phases and elements may have used any of our builds. Put on one zero, their energies agreed within 0.13 meV per atom in nine of ten, but about one magnetic run in fifty ended in another state."}, "notes": ["The moments are spins alone, and a site's is that within a sphere whose radius is about 0.4 of its atom's shortest bond. That holds only a third to three quarters of a 4d or 5d ion's spin.", "A label such as Cl1 counts that element's sites, in the structure's order.", "The values with spin–orbit coupling rest on a further run, with no atom moved and the spins started along c. All the others leave it out.", "The ground state's two gaps alone don't show whether spin–orbit coupling has inverted the bands.", "Without a U, the gap in r²SCAN+rVV10 of a compound with moments on an open d shell can be several times too narrow.", "The magnetic orders were compared without spin–orbit coupling, which is strong on Re, and can change which is lowest."], "caution": "Some of these results are doubtful; see the notes after them.", "structure": {"cell": {"a": 6.04, "b": 10.469, "c": 6.025, "beta": 90.42}, "sites": [["Li", "2a", 0, 0, 0], ["Re", "2c", 0, 0, 0.5], ["Cl", "4i", 0.3071, 0, 0.2637], ["Cl", "8j", 0.1611, 0.1547, 0.7208]], "relaxed_in": "r²SCAN+rVV10", "starting_structure": "a calculated one from the Alexandria database"}, "values": {"magnetic_order": "antiferromagnetic", "kind_of_order_is_decided_in_this_method": true, "net_moment_μB_per_formula_unit": 0.0, "site_moments_μB": {"Re": [1.18, -1.18], "Cl1": [0.07, -0.07]}, "with_spin_orbit": {"sizes_of_spin_moments_μB": {"Re": 1.15}}, "without_it_on_the_same_k_points": {"sizes_of_spin_moments_μB": {"Re": 1.18}}, "list_of_orders": [{"order": "the ground state's order (spins opposed in all of the Re–Re pairs at 6.01 Å, none at 6.03 Å and none at 6.05 Å)", "energy_meV_per_magnetic_atom": -2.6}, {"order": "spins opposed in all of the Re–Re pairs at 6.01 Å, 1/4 at 6.03 Å and half at 6.05 Å", "energy_meV_per_magnetic_atom": -1.5}, {"order": "spins opposed in all of the Re–Re pairs at 6.01 Å, half at 6.03 Å and all at 6.05 Å", "energy_meV_per_magnetic_atom": -0.3}, {"order": "parallel spins", "energy_meV_per_magnetic_atom": 0}]}, "ground_state": {"method": "r²SCAN+rVV10", "program": "dft", "energy_above_hull_meV_per_atom": 27}, "notes_on_the_results": {"notes": ["By their coarse meshes of k-points, the list's energies can be several meV off.", "Spins are opposed in 1/4 of the Re–Re pairs at 6.04 Å and in all at 8.50 Å. The spins form alternating (001) layers, 6.0 Å apart. With its spins parallel, the net moment is 2.00 μB per formula unit, which counts the spin outside the spheres too.", "This is the lowest state found from 14 collinear starts. The list's distances and energies, per Re, are from rougher runs with fewer k-points, on the structure relaxed from parallel spins. With the two compared states relaxed and with the full k-points, this state lies 4.1 meV per Re below parallel spins. The list leaves out further states, from +0.2 up."]}}